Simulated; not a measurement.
{"formula": "CaY3Co", "space_group": "C2/m", "property": "Bader charges", "method": {"name": "r²SCAN, with Bader's analysis of the density", "program": "our DFT code", "known_error": "In our tests on over 100 crystals, our DFT code's and VASP's mean charges of an element differed by 0.01 e in the median, and by about 0.3 e at most, in perchlorates, where our DFT code's match a calculation with all the electrons."}, "notes": ["Sites are numbered by element in the order of the structure's list, and are given only where an element's atoms differ by 0.05 e or more.", "A Bader charge is not an oxidation state: in a salt it's usually smaller, and in an alloy it also counts how the atoms share the space.", "Our own script averages the atoms' charges, and gives any maximum of the density on a bond between two like atoms of a non-metal or metalloid to those atoms.", "Electrons between the atoms, as in an electride, count as an atom's unless the density has a maximum there.", "The remaining notes are on the crystal's structure and ground state.", "r²SCAN puts the magnetic metals Cr, Fe and Co too low in energy beside many of their compounds, so one that has been made can seem unstable, most of all where that element is among its competing phases.", "r²SCAN can give a metal moments that are too large, or that the real one lacks, and can choose the wrong order."], "structure": {"cell": {"a": 14.912, "b": 3.642, "c": 11.198, "beta": 91.24}, "sites": [["Ca", "4i", 0.1673, 0, 0.0955], ["Y", "4i", 0.0713, 0, 0.3887], ["Y", "4i", 0.2119, 0, 0.6408], ["Y", "4i", 0.4416, 0, 0.1705], ["Co", "4i", 0.4253, 0, 0.4141]], "relaxed_in": "r²SCAN", "starting_structure": "a calculated one from the Alexandria database"}, "values": {"mean_charges_e": {"Ca": 0.98, "Y": 0.42, "Co": -2.25}, "charges_of_unlike_sites_e": {"Y1": 0.82, "Y2": 0.79, "Y3": -0.34}, "mean_basin_volumes_Å3": {"Ca": 22.2, "Y": 33.0, "Co": 30.7}}, "ground_state": {"method": "r²SCAN", "program": "our DFT code", "energy_above_hull_meV_per_atom": 63, "magnetic_order": "antiferromagnetic"}, "notes_on_the_results": {"notes": ["The remaining notes are on the crystal's structure and ground state.", "Against the structure on which the magnetic orders were first compared, the lowest one's relaxation shifts atoms by up to 0.05 Å."]}, "run_times": {"this_property": ["Our DFT code, r²SCAN single point with Bader charges (20 atoms, 200 k-points, spin-polarised): 11 min on 16 vCPUs (Intel Xeon)."]}}